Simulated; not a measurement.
{"formula": "LuNi7O12", "space_group": "Im-3", "property": "relaxed structure and formation energy", "method": {"name": "r²SCAN+U (U = 2.4 eV on Ni)", "program": "dft", "known_error": "On oxides and halides with a U in our tests, it missed measured formation enthalpies by 0.03 eV per atom and volumes by 1% on average. Its competing phases and elements may have used one too. Put on one zero, their energies agreed within 0.13 meV per atom in nine of ten, but about one magnetic run in fifty ended in another state."}, "notes": ["A learned potential took the relaxation's first steps, and DFT finished it. No distortion of lower symmetry was looked for, except any that an order of spins or orbitals brings, so the crystal may be unstable against one.", "The hull is built from a list of measured and predicted phases of these elements, in the same method. Most of those were relaxed by a learned potential and then loosely by DFT, which in a few left the potential's cell as it was.", "The energies of the metals with a U, and of O₂, F₂ and Cl₂, each have a shift that is fitted to measured formation enthalpies.", "The states at the Fermi level are averaged over about 0.1 eV.", "A label such as Ni1 counts that element's sites, in the structure's order.", "The formation energy is relative to hcp Lu (ferromagnetic in r²SCAN, unlike the real metal; the moments lower it by about 25 meV per atom), Ni's fitted energy and O₂'s fitted energy.", "Our list of phases has no other structure of this formula, so none was compared.", "r²SCAN+U can choose the wrong magnetic order, or give one to a crystal that really has none."], "caution": "Some of these results are doubtful; see the notes after them.", "structure": {"cell": {"a": 7.174}, "sites": [["Lu", "2a", 0, 0, 0], ["Ni", "6b", 0, 0.5, 0.5], ["Ni", "8c", 0.25, 0.25, 0.25], ["O", "24g", 0, 0.1735, 0.3056]], "relaxed_in": "r²SCAN+U (U = 2.4 eV on Ni)", "before_relaxation": {"source": "a calculated one from the Open Quantum Materials Database", "space_group": "Im-3", "cell": {"a": 7.258}, "sites": [["Lu", "2a", 0, 0, 0], ["Ni", "6b", 0, 0.5, 0.5], ["Ni", "8c", 0.25, 0.25, 0.25], ["O", "24g", 0, 0.175, 0.2963]]}}, "values": {"formation_energy_eV_per_atom": -1.28, "energy_above_hull_meV_per_atom": 90, "band_gap_eV": 0.0, "states_at_fermi_level_per_eV_per_atom": 0.15, "unenhanced_sommerfeld_coefficient_mJ_per_K2_per_mol_of_atoms": 0.36, "density_g_per_cm3": 7.0, "volume_Å3_per_atom": 9.23, "magnetic_order": "ferromagnetic", "kind_of_order_is_decided_in_this_method": true, "net_moment_μB_per_formula_unit": 7.0, "dimensions_of_bonding": 3, "is_polar": false, "nearest_neighbours_Å": {"Ni–O": 1.87, "Lu–O": 2.52}, "neighbours": {"Lu": "12 O at 2.52 Å [LuO₁₂ icosahedron]", "Ni1": "4 O at 1.87 Å [NiO₄ square, angles 83 to 97°]", "Ni2": "6 O at 1.92 Å [NiO₆ octahedron]", "O": "3 Ni (1 at 1.87 and 2 at 1.92 Å) and 1 Lu at 2.52 Å"}, "shortest_distances_of_other_pairs_Å": {"Lu–Ni": 3.11, "Ni–Ni": 3.11}, "lowest_mixture_of_other_formulas": [{"formula": "Ni7O8", "space_group": "Fm-3m", "share_of_atoms": 0.643, "formation_energy_eV_per_atom": -1.166, "structure_is_from": "our own calculations"}, {"formula": "LuNiO3", "space_group": "P2_1/c", "share_of_atoms": 0.25, "formation_energy_eV_per_atom": -2.481, "structure_is_from": "the Materials Project"}, {"formula": "O2", "share_of_atoms": 0.107}], "energy_above_that_mixture_meV_per_atom": 90}, "notes_on_the_results": {"notes": ["The relaxed crystal is itself among the listed phases, one from OQMD.", "The Ni ions lie on a symmetry axis and, by a rough count from the net moment, may have their d level partly filled, and no run started from a Jahn–Teller distortion that alternates from ion to ion. So r²SCAN+U could have missed a gap that needs such a distortion, or an order of the orbitals or charges.", "Occupations of the d shells' natural orbitals, out of 1 for each spin, with U = 2.4 eV on Ni: Ni1, majority 1.00, 0.99 × 3, 0.69 and minority 1.00 × 2, 0.99, 0.37, 0.12; Ni2, majority 1.00, 0.99 × 2, 0.83 × 2 and minority 1.00, 0.99 × 2, 0.27 × 2.", "The electrons with a U may settle in several states, and this is the lowest that a search found in this cell.", "The crystal comes out as a metal with its U, which suits insulators: a U favours moments, and an order of charges or orbitals that would open a gap can be missed."]}, "run_times": {"relaxation_and_ground_state": ["The learned potential PET-OMat, first guess at the structure, which DFT may not use (20 atoms): 6 s on 4 vCPUs (AMD EPYC).", "r²SCAN+U single point, 17 runs (20 atoms): from 3 s to 2.8 min (both of those: 3×3×3 k-mesh, spin-polarised, light settings) on 4 vCPUs, summing to 8.2 min.", "r²SCAN+U single point, 11 runs (spin-polarised): from 6 s (20 atoms, 4×4×4 k-mesh) to 47 s (40 atoms, 108 k-points, light settings) on 16 vCPUs (AMD EPYC), summing to 4.4 min.", "r²SCAN+U single point, 2 runs (20 atoms, 4×4×4 k-mesh, spin-polarised): 3 s each on one H100 GPU.", "r²SCAN+U search for the lowest filling of the orbitals, 3 runs (20 atoms, 3×3×3 k-mesh, spin-polarised, light settings): 13 s to 2.4 min each on 4 vCPUs, summing to 3.9 min.", "r²SCAN+U relaxation, 2 runs (20 atoms, 6×6×6 k-mesh, spin-polarised, 5 steps): 13 to 26 s each on 16 vCPUs (AMD EPYC).", "r²SCAN+U single point with band energies, 2 runs (20 atoms, 8×8×8 k-mesh, spin-polarised): 3 s (bands at 36 k-points) and 4 s (bands at 90 k-points) on one H100 GPU.", "Together these used 2.2 vCPU-hours and 14 s of an H100."]}}